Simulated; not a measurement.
{"formula": "SbF5", "space_group": "I4/m", "property": "refractive index and optical absorption", "method": {"name": "r²SCAN+rVV10 by independent particles, moved to HSE06's gap, without excitons, local fields, phonons or spin–orbit coupling", "program": "our DFT code", "known_error": "In our tests on 54 crystals with direct gaps over 1.2 eV, it missed the refractive index measured below the gap by 3% on average, while Abbe numbers were about a quarter too high, and absorption near the edge was often only half the measured."}, "notes": ["Local fields would lower the index and the absorption most for light polarised perpendicular to its chains. If p, d or f levels of Sb form a band edge, spin–orbit coupling mixes them, which can brighten a weak or forbidden transition, though not one that parity forbids, and can shrink the spread between polarisations.", "The onsets rest on HSE06's gap, which is too narrow in such halides, and leave out excitons, which lower a real edge and so take back part of that error. In our tests on five, that gap lay from 1.5 eV under the measured edge of absorption to 0.3 above it.", "Coordinates of k are in the reciprocal axes of the conventional cell.", "The remaining notes are on the crystal's structure and ground state.", "The gap of a halide in r²SCAN+rVV10 is typically 25 to 35% too narrow, by our tests."], "caution": "The crystal's structure or ground state is in some doubt; see the notes after the results.", "structure": {"cell": {"a": 6.253, "c": 4.047}, "sites": [["Sb", "2a", 0, 0, 0], ["F", "2b", 0, 0, 0.5], ["F", "8h", 0.0922, 0.2821, 0]], "relaxed_in": "r²SCAN+rVV10", "starting_structure": "a calculated one from the Alexandria database"}, "values": {"refractive_index_at_long_wavelengths": 1.5, "electronic_permittivity": 2.24, "refractive_index_at_589_nm": 1.51, "refractive_index_at_589_nm_by_polarisation": {"across c": 1.52, "along c": 1.48}, "birefringence_at_long_wavelengths": 0.039, "birefringence_at_589_nm": 0.041, "abbe_number": 70, "onset_of_direct_absorption_at_1_per_μm_eV": 6.61, "onset_above_band_gap_eV": 0.36, "onset_of_direct_absorption_at_10_per_μm_eV": 6.93, "direct_absorption_at_589_nm_per_μm": 0, "efficiency_of_an_ideal_solar_cell_0.5_μm_thick_by_direct_absorption_percent": 0.0}, "ground_state": {"method": "r²SCAN+rVV10", "program": "our DFT code", "energy_above_hull_meV_per_atom": 0, "magnetic_order": "none"}, "notes_on_the_results": {"notes": ["Every transition is moved up by 1.50 eV, which makes the least direct gap 6.61 eV, as in HSE06. The band gap in HSE06 is 6.25 eV, and without phonons nothing is absorbed between the two.", "The transition across r²SCAN+rVV10's least direct gap, at a point near k = (0.08, 0.06, 0), is weak: its Kane energy 2|p|²/m is 0.54 eV, as a mean over polarisations (0.81 across c and 0.00 along c). The first transition at that point whose mean Kane energy is 1 eV or more lies 0.18 eV higher.", "Some polarisation reaches 1 per μm at 6.61 eV, and at 6.74 eV all of them do, a spread of 0.14 eV. By axis, it is first reached at 6.61 eV across c and 6.74 eV along c.", "Up to 14 eV, the mean ε₂, smoothed by 0.1 eV, has peaks of 1.1 at 9.6 eV and 2.1 at 11.0 eV.", "The remaining notes are on the crystal's structure and ground state.", "Only estimates put some other structures of this formula higher, so one may still be lower. They rest on stored DFT results in VASP's r²SCAN+rVV10, shifted by a fit to the scale of our DFT code's r²SCAN+rVV10. Only the shift depends on structures that a learned potential relaxed."]}, "run_times": {"this_property": ["Our DFT code, HSE06 single point with band energies (6 atoms, 81 k-points, bands at 6 k-points): 6 s on 16 vCPUs (AMD EPYC).", "Our DFT code, r²SCAN+rVV10 single point with independent-particle optics (6 atoms, 256 k-points, 128-point k-mesh for the optics, 44 bands, k·p interpolation between the k-points): 22 s on 4 vCPUs (AMD EPYC).", "Our DFT code, r²SCAN+rVV10 single point with independent-particle optics (6 atoms, 256 k-points, 1 k-point for the optics, 12 empty bands): 9 s on 4 vCPUs (AMD EPYC).", "Together these used 3.7 vCPU-minutes."]}}